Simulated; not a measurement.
{"formula": "FeVAsO6", "space_group": "P4_2nm", "property": "magnetic ground state among collinear orders", "method": {"name": "r²SCAN+U (U = 2.5 eV on Fe and 1 eV on V)", "program": "dft", "known_error": "On oxides and halides with a U in our tests, it told rightly whether a magnet has a net moment or is an antiferromagnet in 158 of 184, missed measured ordered moments by 0.3 μB on average, and gave an order to 10 of 11 that really have none. Its competing phases and elements may have used any of our builds. Put on one zero, their energies agreed within 0.13 meV per atom in nine of ten, but about one magnetic run in fifty ended in another state."}, "notes": ["The moments are spins alone, and a site's is that within a sphere whose radius is about 0.4 of its atom's shortest bond.", "A label such as O1 counts that element's sites, in the structure's order.", "In our tests on oxides, the gap in r²SCAN with a U missed measured ones by 0.5 eV on average, and was about as often too wide as too narrow."], "caution": "Some of these results are doubtful; see the notes after them.", "values": {"magnetic_order": "antiferromagnetic", "kind_of_order_is_decided_in_this_method": true, "net_moment_μB_per_formula_unit": 0.0, "site_moments_μB": {"Fe": [3.97, -3.97], "V": [0.81, -0.81], "O1": [0.09, -0.09], "O2": [0.05, -0.05], "O3": [0.1, -0.1]}, "list_of_orders": [{"order": "the ground state's order (spins opposed in all of the Fe–V pairs at 2.95 Å, half at 3.48 Å, all of the Fe–Fe pairs at 4.46 Å and none of the Fe–V pairs at 5.90 Å)", "energy_meV_per_magnetic_atom": -40}, {"order": "spins opposed in all of the Fe–V pairs at 2.95 Å, half at 3.48 Å, half of the Fe–Fe pairs at 4.46 Å and all of the Fe–V pairs at 5.90 Å", "energy_meV_per_magnetic_atom": -35}, {"order": "spins opposed in all of the Fe–V pairs at 2.95 Å, half at 3.48 Å, all of the Fe–Fe pairs at 4.46 Å and all of the Fe–V pairs at 5.90 Å", "energy_meV_per_magnetic_atom": -32}, {"order": "Fe opposed to V (spins opposed in all of the Fe–V pairs at 2.95 Å, all at 3.48 Å, none of the Fe–Fe pairs at 4.46 Å and all of the Fe–V pairs at 5.90 Å)", "energy_meV_per_magnetic_atom": -31}, {"order": "parallel spins", "energy_meV_per_magnetic_atom": 0}]}, "structure": {"cell": {"a": 4.467, "c": 8.793}, "sites": [["Fe", "2a", 0, 0, 0], ["V", "2a", 0, 0, 0.3298], ["As", "2a", 0, 0, 0.6626], ["O", "4c", 0.1858, 0.1858, 0.5016], ["O", "4c", 0.1973, 0.1973, 0.817], ["O", "4c", 0.2103, 0.2103, 0.1657]], "relaxed_in": "r²SCAN+U (U = 2.5 eV on Fe and 1 eV on V)", "starting_structure": "a guess, made by putting other elements into another crystal's structure, and relaxing or resizing it with learned potentials"}, "ground_state": {"method": "r²SCAN+U", "program": "dft", "energy_above_hull_meV_per_atom": 4}, "notes_on_the_results": {"notes": ["By their coarse meshes of k-points, the list's energies can be several meV off.", "Spins are opposed in all of the Fe–V pairs at 2.90 Å and in half at 3.50 Å.", "This is the lowest state found from 15 collinear starts. The list's distances and energies, per Fe or V atom, are from rougher runs with fewer k-points, on the structure relaxed from parallel spins. With the two compared states relaxed and with the full k-points, this state lies 44 meV per Fe or V atom below parallel spins. The list leaves out further states, from −29 up.", "The electrons with a U may settle in several states, and this is the lowest that a search found in this cell."]}}